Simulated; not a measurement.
{"formula": "FePt4Au", "space_group": "P4/mmm", "property": "optical response and colour of a metal", "method": {"name": "r²SCAN", "program": "dft", "known_error": "In our tests on 21 metals, its reflectance near 633 nm missed the measured one by 4 percentage points in the median, but by 19 to 28 in copper, TiN and AuAl₂, and in an earlier test by 38 in VN."}, "notes": ["The spectrum is that of independent particles, without local fields or spin–orbit coupling. The free electrons' damping isn't calculated, but taken as 0.1 eV. The transitions between bands are smeared by 0.1 eV, and their lifetimes, which would smooth peaks and dips, are left out.", "A reflectance is a flat surface's at normal incidence, and the colour is that of its mirror reflection in daylight. They and ε are means over polarisations. The film is free-standing and has that mean ε, and the sunlight is AM1.5G. The sphere is far smaller than the wavelength, and a value for a range is a mean over photon energy.", "These are the figures of the magnetic order that is given, and can change much with that order. The plasma energy and colour can be far off if the moments are false.", "The lowest plasmon is taken as the first energy at which ε₁ rises through zero with an ε₂ under 2, or under 5 if that zero is sharp.", "The remaining notes are on the crystal's structure and ground state.", "r²SCAN puts the magnetic metals Cr, Fe and Co too low in energy beside many of their compounds, so one that has been made can seem unstable, most of all where that element is among its competing phases.", "r²SCAN can give a metal moments that are too large, or that the real one lacks, and can choose the wrong order."], "caution": "The crystal's structure or ground state is in some doubt; see the notes after the results.", "values": {"unscreened_plasma_energy_of_free_electrons_eV": 6.85, "least_unscreened_plasma_energy_over_polarisations_eV": 4.76, "polarisation_of_plasmon_and_onset": "across c", "lowest_plasmon_eV": null, "interband_onset_eV": null, "reflectance_percent": {"450 nm": 64, "550 nm": 68, "633 nm": 70, "650 nm": 70}, "permittivity_at_633_nm": {"ε1": -14, "ε2": 24}, "interband_ε2": {"0.5 eV": 63, "0.75 eV": 57, "1 eV": 46, "1.25 eV": 38, "1.5 eV": 34, "2 eV": 23, "3 eV": 12, "5 eV": 5.7}, "plasmonic_quality_−ε1/ε2_at_633_nm": 0.6, "colour_CIELAB": {"L*": 86, "a*": 1, "b*": 3, "C*": 3}, "sunlight_absorbed_by_an_opaque_piece_percent": 28, "daylight_through_a_10_nm_film_percent": 19, "width_of_hyperbolic_range_eV": 0.0, "absorption_of_a_small_sphere_in_water_um2_per_um3": {"400 to 700 nm": 14, "700 to 1350 nm": 3.1}, "mean_interband_ε2_from_800_to_2500_nm": 47}, "structure": {"cell": {"a": 2.764, "c": 11.933}, "sites": [["Fe", "1a", 0, 0, 0], ["Pt", "2g", 0, 0, 0.3221], ["Pt", "2h", 0.5, 0.5, 0.1504], ["Au", "1d", 0.5, 0.5, 0.5]], "relaxed_in": "r²SCAN", "starting_structure": "a calculated one from the Alexandria database"}, "ground_state": {"method": "r²SCAN", "program": "dft", "energy_above_hull_meV_per_atom": 85, "magnetic_order": "ferromagnetic", "kind_of_order_is_decided_in_this_method": false}, "notes_on_the_results": {"notes": ["The free electrons' plasma energy is 6.85 eV (7.7 across c and 4.8 along c). The plasmon is given for light polarised across c, where the crystal conducts best. That polarisation's ε₁ first rises through zero at 6.02 eV, but with an ε₂ of 4.6 that is too damped to count as a plasmon. With such a loss a zero counts only if its width is under a fifth of its energy, and this one's width is 5.27 eV. That polarisation has no plasmon up to 24 eV.", "For light polarised across c, the ε₂ of the transitions between bands is already over 1 at 0.3 eV, the lowest energy that is looked at, so no onset is given.", "At 633 nm, depending on the polarisation, it reflects 72% across c and 67% along c, a contrast of 5 points.", "The absorption of a small sphere of it in water has no strong, clear peak between 0.5 and 5 eV, but rises to 86 μm² per μm³ by 5 eV. The sphere's plasmon needs ε₁ near −3.5 and a small ε₂.", "From 6.03 eV to 6.12 eV, ε₁ is negative for one polarisation and positive for another. But to count as hyperbolic it has to be larger in size than ε₂ in both, and no such range is 0.05 eV wide. Within that stretch it comes nearest at 6.08 eV, where ε is 0.09 + 4.6i across c and −0.08 + 4.5i along c.", "The remaining notes are on the crystal's structure and ground state.", "The magnetic order is undecided, since the lowest states are too close to rank with confidence."]}, "run_times": {"this_property": ["r²SCAN single point with independent-particle optics (6 atoms, 1,296 k-points, 324-point k-mesh for the optics, 113 bands, k·p interpolation between the k-points, spin-polarised): 3.8 min on 4 vCPUs (Intel Xeon)."]}}